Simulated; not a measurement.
{"formula": "HgCd3S4", "space_group": "Pmn2_1", "property": "orbital make-up of the electronic states", "method": {"name": "r²SCAN+rVV10, with Löwdin's projections of the states", "program": "our DFT code", "known_error": "In our tests on 61 crystals, our DFT code and VASP agreed within 0.05 eV on a centre and 1 point on a share nine times in ten, but another choice of orbitals often changes a share by 10 to 60% of itself, and typically moves a centre by 0.1 eV, or by 0.3 for an early metal's d and 0.7 for a metal's p."}, "notes": ["Our DFT code projects the states on free atoms' orbitals, made orthogonal by Löwdin's method, and our own script averages over energy, so counts and shares are approximate.", "A shell's centre is the mean energy of the middle 80% of its filled states, over all its element's atoms, and its marks are the means around their 10% and 90% points. Its count includes its share of the bonds, so a formally empty shell has one too.", "In our tests against measurement (in arXiv:1505.05245 and arXiv:2007.11150), r²SCAN put the d states of Zn and Cd 1.6 to 3.2 eV too high.", "Energies are from the valence-band top, and states are counted down to −17 eV. A shell may have gaps between its marks, so its centre is a mean and needn't be a level. Weight in a distant band can pull a mark far out, and the centre too.", "The shares of the highest filled and the lowest empty state are means over any states that are degenerate with them. Those within 0.3 eV can differ, since a flatter band nearby can outweigh that state.", "These states are calculated without spin–orbit coupling, which would split Hg 5d.", "The remaining notes are on the crystal's structure and ground state.", "Without spin–orbit coupling, a narrow gap in r²SCAN+rVV10 of a compound of Sb, Te, Hg or Tl can be too wide as well as too narrow."], "caution": "Some of these results are doubtful; see the notes after them.", "values": {"filled_shells": {"Hg 5d": {"electrons_per_atom": 10.0, "centre_eV": -6.09, "lower_mark_eV": -6.5, "upper_mark_eV": -4.5}, "Cd 4d": {"electrons_per_atom": 10.0, "centre_eV": -7.7, "lower_mark_eV": -8.0, "upper_mark_eV": -7.1}, "S 3p": {"electrons_per_atom": 5.2, "centre_eV": -2.18, "lower_mark_eV": -5.4, "upper_mark_eV": -0.7}}, "shares_within_0.3_eV_of_the_valence_band_top_percent": {"S 3p": 88, "Cd 4d": 5, "Hg 5d": 5, "the rest": 2}, "shares_within_0.3_eV_of_the_conduction_band_bottom_percent": {"S 3p": 12, "the rest": 88}, "shares_of_the_highest_filled_state_percent": {"S 3p": 89, "Cd 4d": 6, "Hg 5d": 5, "the rest": 1}, "shares_of_the_lowest_empty_state_percent": {"S 3p": 2, "the rest": 97}}, "structure": {"cell": {"a": 8.297, "b": 7.186, "c": 6.758}, "sites": [["Hg", "2a", 0, 0.1666, 0], ["Cd", "2a", 0, 0.8337, 0.4994], ["Cd", "4b", 0.2501, 0.3333, 0.4993], ["S", "2a", 0, 0.1667, 0.3787], ["S", "2a", 0, 0.8311, 0.8747], ["S", "4b", 0.2483, 0.6657, 0.3747]], "relaxed_in": "r²SCAN+rVV10", "starting_structure": "a calculated one from the Alexandria database"}, "ground_state": {"method": "r²SCAN+rVV10", "program": "our DFT code", "energy_above_hull_meV_per_atom": 13, "magnetic_order": "none"}, "notes_on_the_results": {"notes": ["At the conduction-band bottom the band is so light that few k-points lie near it, so the shares within 0.3 eV of it may be off by 10 points.", "The rest of the states lies in shells that aren't named, such as most elements' outer s, or in no orbital, as between the atoms. At the conduction-band bottom it is so large that the named shells are a poor description. Most metals' empty p shells aren't projected on, so their neighbours' counts and shares take in part of that weight."]}, "run_times": {"this_property": ["Our DFT code, r²SCAN+rVV10 single point with density of states (16 atoms, 48 k-points, 448-point k-mesh for the density of states): 58 s on 16 vCPUs (AMD EPYC)."]}}